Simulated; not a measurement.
{"formula": "V3O5", "space_group": "P-1", "property": "relaxed structure and formation energy", "method": {"name": "r²SCAN+U (U = 1 eV on V)", "program": "dft", "known_error": "On oxides and halides with a U in our tests, it missed measured formation enthalpies by 0.03 eV per atom and volumes by 1% on average. Its competing phases and elements may have used one too. Put on one zero, their energies agreed within 0.13 meV per atom in nine of ten, but about one magnetic run in fifty ended in another state."}, "notes": ["A learned potential took the relaxation's first steps, and DFT finished it. No distortion of lower symmetry was looked for, except any that an order of spins or orbitals brings, so the crystal may be unstable against one.", "The hull is built from a list of measured and predicted phases of these elements, in the same method. Most of those were relaxed by a learned potential and then loosely by DFT, which in a few left the potential's cell as it was.", "The energies of the metals with a U, and of O₂, F₂ and Cl₂, each have a shift that is fitted to measured formation enthalpies.", "A label such as V1 counts that element's sites, in the structure's order.", "The formation energy is relative to V's fitted energy and O₂'s fitted energy.", "In our tests on oxides, the gap in r²SCAN with a U missed measured ones by 0.5 eV on average, and was about as often too wide as too narrow.", "r²SCAN+U can choose the wrong magnetic order, or give one to a crystal that really has none.", "With a U, an order of the d orbitals can distort a crystal far more than it really does."], "caution": "Some of these results are doubtful; see the notes after them.", "values": {"formation_energy_eV_per_atom": -2.519, "energy_above_hull_meV_per_atom": 0, "band_gap_eV": 0.51, "gap_is_direct": false, "least_direct_gap_eV": 0.59, "density_g_per_cm3": 4.69, "volume_Å3_per_atom": 10.3, "magnetic_order": "ferromagnetic", "kind_of_order_is_decided_in_this_method": true, "net_moment_μB_per_formula_unit": 5.0, "dimensions_of_bonding": 3, "is_polar": false, "nearest_neighbours_Å": {"V–O": 1.74}, "neighbours": {"V1, V2 and V4": "6 O at 1.89 to 2.14 Å [VO₆ octahedron, uneven bonds, angles 77 to 108°]", "V3": "6 O at 1.74 to 2.20 Å [VO₆ octahedron, uneven bonds, angles 76 to 111°]", "O1": "3 V (1 at 1.74, 1 at 2.03 and 1 at 2.04 Å)", "O2, O3 and O5": "4 V at 1.95 to 2.20 Å", "O4": "3 V (1 at 1.89, 1 at 1.92 and 1 at 1.96 Å)"}, "shortest_distances_of_other_pairs_Å": {"V–V": 2.81}, "lowest_mixture_of_other_formulas": [{"formula": "V4O7", "space_group": "P-1", "share_of_atoms": 0.688, "formation_energy_eV_per_atom": -2.505, "structure_is_from": "the Materials Project"}, {"formula": "V2O3", "space_group": "C2/c", "share_of_atoms": 0.312, "formation_energy_eV_per_atom": -2.517, "structure_is_from": "the Materials Project"}], "energy_above_that_mixture_meV_per_atom": -10}, "measured": ["Measured at an unlisted temperature, in space group P2/c: a = 9.859 Å, b = 5.042 Å, c = 6.991 Å and β = 109.48° (Åsbrink, Acta Crystallographica B 36, 1332, 1980; COD 2106479). The relaxed volume is 0.6% larger. The relaxed crystal has another symmetry than the measured one: its cell's shape differs by strains of up to 1.1%, and its atoms are displaced by up to 0.15 Å. The measured crystal has twice as many atoms in its primitive cell.", "The measured magnetic order is antiferromagnetic, at low temperature, for the crystal whose published structure has space group P2/c (quoted by Hu et al., Chemical Reviews, 2023).", "The measured ordered moment of its V atoms is 1.28 μB, the largest among four V sites, at 1.5 K, by neutron diffraction, on a powder, for the crystal whose published structure has space group P2/c (Aguilar-Maldonado et al., Chemistry of Materials, 2022).", "The measured Néel temperature is 75 K, for the crystal whose published structure has space group P2/c (quoted by Baldassarre et al., arXiv:cond-mat/0701742, 2007).", "The measured pressure of the first change of structure is about 6.3 GPa, to the I2/c structure, by x-ray diffraction, for the crystal whose published structure has space group P2/c (quoted by Baldassarre et al., arXiv:cond-mat/0701742, 2007).", "A real order can be non-collinear, or repeat over a longer distance than any of the few arrangements that are calculated.", "An ordered moment that is measured by neutrons includes the orbital part, and in an antiferromagnet is lowered by zero-point fluctuations of the spins, while a calculated one is the spin within a sphere.", "Measured on V3O5 (low-temperature phase, P2/c): density 4.72 g/cm³ (298 K, calculated from X-ray cell).", "Measured on V3O5 (P2/c): density 4.73 g/cm³.", "Measured on V3O5 (P2/c): formation enthalpy -465 kcal/mol (298 K).", "Measured on V3O5 (P2/c): formation enthalpy -1933 kJ/mol, or -2.5043 eV/atom (298 K).", "Measured on V3O5 (P2/c): formation enthalpy -1979 kJ/mol (powder, 298.15 K, combustion calorimetry).", "Measured on V3O5 (P2/c): optical gap 0.62 eV (298 K).", "Measured on V3O5 (semiconducting low-temperature phase, P2/c): optical gap 0.62 eV (single crystal, 296 K, direct-transition plot, approximate, reflectance).", "Measured on V3O5 (monoclinic, low-temperature, P2/c): optical gap 0.62 eV (below the 430 K transition, optical data).", "Measured on V3O5 (C2/c): volume 10.17 Å³/atom (diffraction)."], "structure": {"cell": {"a": 5.086, "b": 5.62, "c": 6.948, "alpha": 108.93, "beta": 90.8, "gamma": 116.69}, "sites": [["V", "1a", 0, 0, 0], ["V", "1b", 0, 0, 0.5], ["V", "2i", 0.3618, 0.733, 0.2758], ["V", "2i", 0.3721, 0.738, 0.7768], ["O", "2i", 0.0502, 0.3957, 0.1647], ["O", "2i", 0.1925, 0.9921, 0.2485], ["O", "2i", 0.2674, 0.8334, 0.5515], ["O", "2i", 0.3471, 0.3728, 0.6613], ["O", "2i", 0.4168, 0.1532, 0.939]], "relaxed_in": "r²SCAN+U (U = 1 eV on V)", "before_relaxation": {"source": "a calculated one from the Open Quantum Materials Database", "space_group": "P2_1/c", "cell": {"a": 9.887, "b": 5.132, "c": 7.048, "beta": 109.26}, "sites": [["V", "4e", 0.1204, 0.2402, 0.3365], ["V", "4e", 0.2508, 0.7457, 0.2537], ["V", "4e", 0.3799, 0.2423, 0.156], ["O", "4e", 0.0641, 0.6089, 0.7216], ["O", "4e", 0.1771, 0.0988, 0.6164], ["O", "4e", 0.2611, 0.5532, 0.511], ["O", "4e", 0.3375, 0.0942, 0.3915], ["O", "4e", 0.4471, 0.5893, 0.2812]]}}, "notes_on_the_results": {"notes": ["The crystal's relaxation began in space group P2_1/c with 32 atoms in the primitive cell, and didn't keep that symmetry.", "Through their 6 O, V1 and V2 each share edges with 4 V, and corners with 8 V (V–O–V 120 to 141°). Through their 6 O, V3 and V4 each share a face with 1 V, edges with 3 V, and corners with 7 V (V–O–V 122 to 141°).", "Another structure of this formula, one from the Materials Project in space group P2/c, lies 1 meV per atom above the crystal, which counts as a tie, and has nearly the same volume.", "Occupations of the d shells' natural orbitals, out of 1 for each spin, with U = 1 eV on V: V4, majority 0.96, 0.91, 0.29, 0.23, 0.21 and minority 0.22, 0.19, 0.12, 0.08, 0.07; V3, majority 0.97, 0.38, 0.34, 0.30, 0.25 and minority 0.28, 0.25, 0.17, 0.15, 0.09; V1, majority 0.96, 0.93, 0.29, 0.23, 0.17 and minority 0.22, 0.20, 0.09, 0.08, 0.07; V2, majority 0.95, 0.94, 0.31, 0.23, 0.18 and minority 0.22, 0.20, 0.10, 0.07, 0.06.", "The electrons with a U may settle in several states, and this is the lowest that a search found in this cell. The orbitals with a U have less symmetry than the starting structure, and the atoms were free to follow.", "The band gap is indirect, from a point near k = (−0.32, 0.12, 0.49) to a point near k = (0, 0.4, −0.4). Both edges of the gap belong to the majority spin. The least direct gap within one spin lies at a point near k = (0.12, 0.43, −0.02). Here k is in the reciprocal axes of the conventional cell."]}, "run_times": {"relaxation_and_ground_state": ["The learned potential PET-OMat, first guess at the structure, which DFT may not use (32 atoms): 12 s on 4 vCPUs (AMD EPYC).", "r²SCAN+U single point, 98 runs: from 9 s (32 atoms, 96 k-points, light settings) to 3.3 min (32 atoms, 96 k-points, spin-polarised, light settings) on 16 vCPUs (AMD EPYC), summing to 79 min.", "r²SCAN+U search for the lowest filling of the orbitals, 2 runs (32 atoms, 8 k-points, spin-polarised, light settings): 4.8 to 5.4 min each on 4 vCPUs (AMD EPYC).", "r²SCAN+U search for the lowest filling of the orbitals (64 atoms, 4 k-points, spin-polarised, light settings): 58 s on 16 vCPUs (AMD EPYC).", "r²SCAN+U relaxation, 26 runs (spin-polarised): from 70 s (32 atoms, 270 k-points, 2 steps) to 16 min (64 atoms, 36 k-points, 12 steps) on 16 vCPUs, summing to 1.9 h.", "r²SCAN+U single point, 3 runs (spin-polarised, light settings): from 63 s (32 atoms, 96 k-points) to 2.6 min (64 atoms, 50 k-points) on 16 vCPUs (AMD EPYC), summing to 6.0 min.", "r²SCAN+U single point with band energies, 3 runs (16 atoms, 280 k-points, spin-polarised): from 25 s (bands at 60 k-points) to 40 s (bands at 437 k-points) on 16 vCPUs (AMD EPYC), summing to 97 s.", "Together these used 54 vCPU-hours."]}}